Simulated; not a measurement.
{"formula": "YMgCrS4", "space_group": "Imma", "property": "band gap", "method": {"name": "HSE06, without phonons or spin–orbit coupling", "program": "dft", "known_error": "In our tests on 44 magnetic insulators of 3d metals, HSE06 missed the measured gap, mostly an edge of absorption, by 0.7 eV on average, and was usually too wide."}, "notes": ["Whether the gap is direct is judged in the zone of the magnetic cell, which is twice as large as the crystal's primitive cell and folds its bands.", "HSE06 can open a false gap in a magnetic chalcogenide, pnictide or intermetallic compound of V, Cr, Fe, Co or Ni that is really a metal, or make a real gap far too wide: in one of our tests three times the measured one.", "The remaining notes are on the crystal's structure and ground state.", "r²SCAN can choose the wrong magnetic order, or give one to a crystal that really has none."], "structure": {"cell": {"a": 7.458, "b": 7.632, "c": 10.681}, "sites": [["Y", "4a", 0, 0, 0], ["Mg", "4e", 0, 0.25, 0.623], ["Cr", "4c", 0.25, 0.25, 0.25], ["S", "8h", 0, 0.0321, 0.2538], ["S", "8i", 0.2499, 0.25, 0.0209]], "relaxed_in": "r²SCAN", "starting_structure": "a calculated one from the Materials Project"}, "values": {"band_gap_eV": 2.37, "gap_type": "indirect", "least_direct_gap_eV": 2.55}, "ground_state": {"method": "r²SCAN", "program": "dft", "energy_above_hull_meV_per_atom": 74, "band_gap_eV": 1.62, "magnetic_order": "antiferromagnetic"}, "run_times": {"this_property": ["HSE06 single point with band energies (28 atoms, 18 k-points, bands at 8 k-points, spin-polarised): 71 s on 32 vCPUs (AMD EPYC)."]}}